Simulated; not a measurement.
{"formula": "YPtCuSn2", "space_group": "I-4m2", "property": "Mössbauer parameters", "of": {"nucleus": "119Sn"}, "method": {"name": "r²SCAN", "program": "dft", "known_error": "In our tests its isomer shifts missed 27 measured ones by 0.12 mm/s on average, and its splittings were typically a quarter off, and too large for tin(II)."}, "notes": ["The parameters are for atoms at rest. The splitting has the sign of eQVzz, for the excited nucleus's tabulated quadrupole moment Q of −132 mb (Stone, IAEA, INDC(NDS)-0833, 2021).", "The isomer shift is against CaSnO₃ or SnO₂, from the density at the nucleus by a straight line that is fitted to measured shifts. How well it ranks similar crystals hasn't been tested.", "Spin–orbit coupling is left out, which can move the gradients at and beside Pt and Sn. In our tests it moved some heavy elements' by next to nothing, and Bi's in Bi₂Se₃ by over half.", "The remaining notes are on the crystal's structure and ground state.", "r²SCAN puts grey tin, the reference for Sn, about 0.1 eV per atom too far below white tin, the metal (against the real difference in Mehl et al., arXiv:2010.07168). So a metal's formation energy can be about 0.1 eV too high for each Sn atom, as our fit to measured intermetallics also finds, with a wide scatter. That changes its energy above the hull only where elemental Sn is a competing phase."], "structure": {"cell": {"a": 4.386, "c": 11.081}, "sites": [["Y", "2a", 0, 0, 0], ["Pt", "2c", 0, 0.5, 0.25], ["Cu", "2d", 0, 0.5, 0.75], ["Sn", "4e", 0, 0, 0.3759]], "relaxed_in": "r²SCAN", "starting_structure": "a guess, made by putting other elements into a known structure and scaling its cell"}, "values": {"sites": {"Sn": {"isomer_shift_mm_per_s": 1.59, "quadrupole_splitting_mm_per_s": -0.66, "Vzz_1e21_V_per_m2": 7.46, "asymmetry": 0.62, "Vzz_axis": "along c (towards a neighbouring Sn)"}}}, "ground_state": {"method": "r²SCAN", "program": "dft", "energy_above_hull_meV_per_atom": 176, "magnetic_order": "none"}, "notes_on_the_results": {"notes": ["By Löwdin's projections, Sn's valence shell holds 1.37 s and 3.13 p electrons, of which the p orbital along the axis of Vzz holds 0.93 electrons, and the two across it 1.10 each on average. These counts move charge from anions to cations, so they compare only between sites with like neighbours, and to about 0.03 electron. So small an imbalance says little about the gradient. In a few test crystals an s electron was worth about +3.6 mm/s of shift, and a p electron −0.4."]}, "run_times": {"this_property": ["r²SCAN single point with electric field gradients, 2 runs (5 atoms): 29 s (1,600 k-points) and 52 s (4,000 k-points) on 4 vCPUs (AMD EPYC).", "r²SCAN single point (5 atoms, 864 k-points): 18 s on 4 vCPUs (AMD EPYC).", "Together these used 6.6 vCPU-minutes."]}}